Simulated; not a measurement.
{"formula": "Cu2CdSnSe3S", "space_group": "Cm", "property": "point defect", "of": {"defect": "Cu vacancy"}, "method": {"name": "HSE06 supercell at one k-point, with the atoms held where r²SCAN left them after a search in PBEsol, and corrected for its size", "program": "VASP 6.6.1, with our DFT code for the band gap and the permittivities, and pydefect 0.10.1 for the correction", "known_error": "This sort of defect wasn't checked systematically, but donors' levels deeper than 0.1 eV were 0.3 eV from measured ones on average, and anion vacancies' 0.5 eV; those tests had no host whose gap r²SCAN closes."}, "notes": ["A shallow level's depth isn't the hybrid's own, since the model takes its mass and permittivity from the study in r²SCAN.", "The values leave out spin–orbit coupling.", "The remaining notes are on the crystal's structure and ground state.", "r²SCAN puts Cu's and Ag's filled d levels too high, so such a compound's gap is typically 0.6 to 1.1 eV too narrow, and can close."], "caution": "Some of these results are doubtful; see the notes after them.", "values": {"host_band_gap_eV": 0.74, "stable_charges": [0, -1], "transition_levels": [{"charges": "0/-1", "above_valence_band_eV": 0.04, "below_conduction_band_eV": 0.7, "kind": "shallow acceptor"}]}, "structure": {"cell": {"a": 8.172, "b": 8.185, "c": 6.962, "beta": 125.59}, "sites": [["Cu", "4b", 0, 0.2357, 0], ["Cd", "2a", 0.4854, 0, 0.4789], ["Sn", "2a", 0.9977, 0, 0.4849], ["Se", "2a", 0.6104, 0, 0.2018], ["Se", "4b", 0.1355, 0.2452, 0.7686], ["S", "2a", 0.0995, 0, 0.2129]], "relaxed_in": "r²SCAN", "starting_structure": "a calculated one from the Open Quantum Materials Database"}, "ground_state": {"method": "r²SCAN", "program": "our DFT code", "energy_above_hull_meV_per_atom": 13, "magnetic_order": "none"}, "notes_on_the_results": {"notes": ["Charges from +1 to −1 were calculated, in a supercell of 48 atoms whose images lie 10.7 Å apart. There, at one mean-value k-point, away from Γ, VASP relaxed six defect structures with PBEsol, and then, with r²SCAN, the best at each charge that the defect held. A relaxation stops, often at its first step in the second functional, once it is predicted to gain under 4 meV more in the first or 8 meV in the second, and that gain is counted. One that runs out of steps may have up to 50 meV left. The size correction (after Kumagai and Oba) uses a static permittivity of 12.8 to 13.3 by axis, from our DFT code's perturbation theory with r²SCAN. That functional gives this crystal a direct gap of only 0.07 eV, so the permittivity is a rough one, from a coarse k-mesh that avoids the points of high symmetry.", "VASP then ran HSE06 on two of the defect's structures and on the perfect cell, with the atoms held. Those are the states that were stable in r²SCAN or might become so, and the hybrid hasn't tested any other charge. The valence-band top is the perfect cell's highest level, moved by r²SCAN's step from its k-point to the true top, and the gap of 0.7 eV is HSE06's by our DFT code.", "As the Fermi level rises through the gap, the defect's charge goes from 0 to −1. (0/−1) is shallow: no deeper state of its hole was found, and a hydrogen-like model with a calculated band mass of 0.47 free-electron masses binds it by roughly 0.038 eV. No positive state was found to be stable in the gap.", "Counting from the valence-band top, the study from r²SCAN's energies, in the same gap, has (0/−1) shallow, about 0.038 eV from the valence-band top by a hydrogen-like model.", "At a charge of −1, its nearest S (at first 2.28 Å away) moves about 0.05 Å outwards, and its 3 nearest Se (at first 2.44 Å away) move about 0.1 Å inwards.", "In HSE06 some of the charge is in a band at a charge of 0, so that state is left out.", "These further numbers aren't settled. A state at a charge of 0 isn't counted, since some of the charge is in a band. If it is counted, then by HSE06's own states, at 0 and −1, (0/−1) lies 0.07 eV above the valence-band top. The energy of so spread a hole depends on the cell. At its one k-point, the perfect crystal's highest filled level lies 0.13 eV below the valence-band top, and the hole gains up to 0.12 eV by exchange with itself."]}, "run_times": {"this_property": ["Our DFT code, r²SCAN single point (8 atoms, 60 k-points): 20 s on 4 vCPUs (AMD EPYC).", "Our DFT code, HSE06 single point with band energies, 2 runs (8 atoms, 75 k-points): 94 s (bands at 2 k-points) and 2.4 min (bands at 5 k-points) on 16 vCPUs (AMD EPYC).", "Our DFT code, HSE06 single point (8 atoms, 75 k-points): 60 s on 16 vCPUs (AMD EPYC).", "Our DFT code, r²SCAN single point with band energies (8 atoms, 100 k-points, bands at 4 k-points): 28 s on 4 vCPUs (AMD EPYC).", "Our DFT code, r²SCAN DFPT permittivity and Born charges with their ground state (8 atoms, 45 k-points): 2.4 min on 16 vCPUs (AMD EPYC).", "Our DFT code, r²SCAN DFPT Γ-point phonons with their ground state (8 atoms, 45 k-points): 12 min on 16 vCPUs (AMD EPYC).", "pydefect, finite-size charge corrections, 6 runs: 2 to 3 s each on 4 vCPUs, summing to 14 s.", "Its runs, timed or not, include those on the perfect crystal, and the semilocal search for the defect's structures."]}}